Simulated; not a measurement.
{"reaction": "BH2(OiPr) → BH2 + OiPr", "what": "Loss of OiPr from isopropoxyborane as a radical, in the gas", "ligands": {"OiPr": "isopropoxo"}, "about": "Each species is calculated as one uncharged molecule in vacuum, in its lowest form found, whatever its form in a real solid, liquid or vapour. Molecules are chosen to fill series, and some have never been made.", "series": ["Loss of OiPr from MH2(OiPr) as a radical, in the gas", "Loss of X from BH2X as a radical, in the gas", "Loss of OiPr from B(OiPr)Z2 as a radical, in the gas"], "method": {"program": "The DFT code, in Gaussian basis sets, with all electrons and scalar relativity (X2C).", "structures": "Shapes, conformers and spins were searched with the learned potential OrbMol-v2. The lowest few of each spin were then relaxed in PBE0-D3(BJ), which also gave the harmonic vibrations. That used x2c-TZVPPall on C and H, and the energies' basis on other atoms.", "energies": "Single points on those structures, each with a search for lower electronic states, in x2c-TZVPPall (quadruple zeta from K on) with added diffuse functions, and with no counterpoise correction. Open shells are unrestricted, and so is a singlet where that lowers it. Each species has the spin that is lowest in ωB97M-V, which is the main method. ωB97M(2) is a double hybrid.", "CCSD(T)": "On restricted Hartree–Fock orbitals, in x2c-TZVPPall, plus MP2's change on going to x2c-QZVPPall with added diffuse functions. Hf to Hg instead have cc-pwCVTZ-PP and cc-pwCVQZ-PP, with core potentials. The valence is correlated, with any shells just under it, and the rest is frozen. It isn't extrapolated to a complete basis.", "thermal_terms": "An ideal gas at 1 bar, of rigid rotors with PBE0-D3(BJ)'s unscaled harmonic vibrations. The entropy of modes under about 100 cm⁻¹ is damped by Grimme's formula. Only one conformer counts, so entropies and free energies of floppy molecules are rough. All the methods share these terms, and the spin–orbit shift.", "charges_and_bond_orders": "Intrinsic charges and spin populations come from the DFT code's own form of intrinsic atomic orbitals, and bond orders are Wiberg–Mayer indices in similar orbitals.", "spin_orbit_coupling": "Only degenerate radicals' first-order lowering is counted, from their PBE0 orbitals, or for a free atom from the DFT code's built-in PBE atom."}, "check_against_measurements": "This reaction counts as unchecked, as the check had too few cases like it. On 36 measured main-group bond enthalpies (nearly all to H, halogens or alkyls, and none of them to Ga or In), ωB97M-V is off by a mean of 10 kJ/mol (3.1%), and passes the marks that were set beforehand.", "check_of_the_search": "Of 139 random reactions that were searched again, with 2.5 times the effort and other random starts, 0 of 263 species and 2 of 32 saddles came out over 4 kJ/mol lower. The largest fall in a barrier was 41 kJ/mol (13%). The reaction enthalpies moved by a mean of 0.1 kJ/mol (0.04%). That leaves out 1 whose repeat hadn't ended.", "products_less_reactants": {"enthalpy_at_298_K_kJ_per_mol": {"ωB97M-V": 596.3, "PBE0-D3(BJ)": 575.2, "r²SCAN-D4": 563.1, "ωB97M(2)": 597.8, "CCSD(T)": 594.7}, "agreement": "The 5 values agree on its sign. They span 35 kJ/mol, or 6% of ωB97M-V's.", "its_parts_kJ_per_mol": {"ωB97M-V electronic energy": 619.8, "spin–orbit shift": 0.0, "PBE0-D3(BJ) zero-point energy": -29.8, "heating to 298 K": 6.3}, "PBE0-D3(BJ)_entropy_at_298_K_J_per_mol_K": 169, "ωB97M-V_Gibbs_energy_at_1_bar_kJ_per_mol": {"298 K": 546, "500 K": 510, "700 K": 475}, "D3(BJ)_dispersion's_part_of_PBE0's_value_kJ_per_mol": 5.1}, "the_broken_bond_in_PBE0-D3(BJ)": {"ligand": "OiPr", "distances_Å": {"B–O": 1.337}, "bond_order": 1.31, "relaxed_force_constant_N_per_m": 711, "ligand's_intrinsic_charge_e": -0.13, "ligand's_Bader_charge_e": -0.77, "electronic_energy_to_part_the_unrelaxed_fragments_kJ_per_mol": 607, "their_relaxation_afterwards_kJ_per_mol": {"the rest": -2, "the ligand": -7}}, "ceilings_on_the_rate": {"method": "A rough ceiling, as no path was searched: the equilibrium constant, times the rate at which the two products would rejoin if every collision of hard spheres 5 Å across did so, and at most kT/h. A barrier to rejoining, a change of spin or the need to line up makes the real rate lower, perhaps by powers of ten. It's the forward rate alone, in the high-pressure limit, so a small molecule at a reactor's pressure can be far slower, and a surface far faster. The rates aren't checked against measurements, and an error of 10 kJ/mol changes one 8-fold at 300 °C. The methods share their entropies, whose error can be tenfold too, and isn't in the spread.", "200 °C": {"log10_of_the_rate_per_s": {"ωB97M-V": -46.8, "PBE0-D3(BJ)": -44.5, "r²SCAN-D4": -43.1, "ωB97M(2)": -47.0, "CCSD(T)": -46.6}, "spread_across_methods_in_powers_of_ten": 3.8, "in_ωB97M-V": {"set_by": "the products' parting", "ΔH_kJ_per_mol": 598, "log10_of_the_prefactor_of_exp(−ΔH/RT)_per_s": 19.2}}, "300 °C": {"log10_of_the_rate_per_s": {"ωB97M-V": -35.3, "PBE0-D3(BJ)": -33.4, "r²SCAN-D4": -32.3, "ωB97M(2)": -35.4, "CCSD(T)": -35.2}, "spread_across_methods_in_powers_of_ten": 3.2, "in_ωB97M-V": {"set_by": "the products' parting", "ΔH_kJ_per_mol": 598, "log10_of_the_prefactor_of_exp(−ΔH/RT)_per_s": 19.2}}, "400 °C": {"log10_of_the_rate_per_s": {"ωB97M-V": -27.2, "PBE0-D3(BJ)": -25.6, "r²SCAN-D4": -24.6, "ωB97M(2)": -27.3, "CCSD(T)": -27.1}, "spread_across_methods_in_powers_of_ten": 2.7, "in_ωB97M-V": {"set_by": "the products' parting", "ΔH_kJ_per_mol": 598, "log10_of_the_prefactor_of_exp(−ΔH/RT)_per_s": 19.2}}}, "species": [{"species": "BH2(OiPr)", "name": "isopropoxyborane", "formula": "C3H9BO", "spin": "singlet", "starts_relaxed": {"by the learned potential": 32, "by DFT, until clearly higher": 1}, "in_PBE0-D3(BJ)": {"bonds_to_the_centre": [{"ligand": "H", "count": 2, "distances_Å": {"B–H": 1.196}, "bond_order": 0.97, "relaxed_force_constant_N_per_m": 372, "ligand's_intrinsic_charge_e": 0.01}, {"ligand": "OiPr", "count": 1, "distances_Å": {"B–O": 1.337}, "bond_order": 1.31, "relaxed_force_constant_N_per_m": 711, "ligand's_intrinsic_charge_e": -0.13}], "angles_degrees": {"H–B–H": [123], "H–B–O": [117, 120]}, "centre's_charge_e": {"intrinsic": 0.14, "Bader": 2.05}, "dipole_moment_D": 1.82, "highest_filled_level_eV": -8.48, "orbital_gap_eV": 8.06, "zero_point_energy_kJ_per_mol": 315.5, "entropy_at_298_K_J_per_mol_K": 325, "strongest_harmonic_infrared_bands_[cm⁻¹,km/mol]": [[1409, 127], [1420, 166], [2536, 120], [2642, 179], [3138, 78]], "atoms_Å": "B 0.000 0.000 0.000; H 0.552 -0.590 -0.882; H -0.934 -0.460 0.604; C -0.634 3.295 0.711; C -0.112 2.021 1.336; C 0.946 2.276 2.385; O 0.464 1.217 0.302; H -1.080 3.936 1.474; H -1.391 3.076 -0.042; H 0.181 3.843 0.233; H -0.943 1.459 1.778; H 1.797 2.800 1.944; H 0.541 2.890 3.191; H 1.303 1.338 2.812"}}, {"species": "BH2", "name": "boron dihydride", "formula": "H2B", "spin": "doublet", "⟨S²⟩_in_ωB97M-V": 0.751, "starts_relaxed": {"by the learned potential": 8, "by DFT, until clearly higher": 3}, "in_PBE0-D3(BJ)": {"bonds_to_the_centre": [{"ligand": "H", "count": 2, "distances_Å": {"B–H": 1.191}, "bond_order": 1.0, "relaxed_force_constant_N_per_m": 385, "ligand's_intrinsic_charge_e": 0.03}], "angles_degrees": {"H–B–H": [129]}, "centre's_charge_e": {"intrinsic": -0.07, "Bader": 1.27}, "centre's_intrinsic_spin_population": 1.02, "dipole_moment_D": 0.5, "highest_filled_level_eV": -6.16, "orbital_gap_eV": 3.82, "zero_point_energy_kJ_per_mol": 37.8, "entropy_at_298_K_J_per_mol_K": 194, "strongest_harmonic_infrared_bands_[cm⁻¹,km/mol]": [[978, 8], [2583, 14], [2755, 93]], "atoms_Å": "B 0.000 0.000 0.000; H -1.164 -0.142 0.206; H 0.718 -0.601 -0.736"}}, {"species": "OiPr", "name": "isopropoxyl radical", "formula": "C3H7O", "smiles": "CC(C)[O]", "spin": "doublet", "⟨S²⟩_in_ωB97M-V": 0.754}], "run_times": ["search over shapes, conformers and spins, with the learned potential OrbMol-v2, 3 runs (3 to 14 atoms): 11 to 42 s each on 4 vCPUs (AMD EPYC).", "PBE0-D3(BJ) relaxations and vibrations, in the DFT code, 3 runs (3 to 14 atoms): 30 to 97 s each on 4 vCPUs (AMD EPYC).", "single points in four functionals, with PBE0's charges and bond orders, in the DFT code, 3 runs (3 to 14 atoms): 19 to 78 s each on 4 vCPUs (AMD EPYC).", "CCSD(T) in a triple-zeta basis, and MP2 in a quadruple-zeta one, in the DFT code (14 atoms): 40 s on 16 vCPUs (AMD EPYC).", "CCSD(T) in a triple-zeta basis, and MP2 in a quadruple-zeta one, in the DFT code (3 atoms): 8 s on 4 vCPUs (AMD EPYC).", "CCSD(T) in a triple-zeta basis, and MP2 in a quadruple-zeta one, in the DFT code (11 atoms): 95 s on 8 vCPUs (AMD EPYC).", "PBE0-D3(BJ) single points of the two unrelaxed fragments, in the DFT code (11 atoms): 17 s on 4 vCPUs (AMD EPYC)."]}